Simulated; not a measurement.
{"formula": "Tl2Cr2O7", "space_group": "P-1", "property": "a calculation that gave no result", "of": {"calculation": "a search for hops corrected by DFT", "settings": {"ion": "Tl", "by": "interstitial", "directions": 1}}, "method": {"name": "a search for hops corrected by DFT, for the crystal as relaxed in r²SCAN", "program": "UPET 0.3.1, and the DFT code"}, "notes": ["The remaining notes are on the crystal's structure and ground state.", "The gap in r²SCAN is typically 20 to 30% too narrow, by our tests."], "structure": {"cell": {"a": 7.302, "b": 7.454, "c": 7.689, "alpha": 109.15, "beta": 91.57, "gamma": 109.14}, "sites": [["Tl", "2i", 0.1204, 0.0077, 0.2539], ["Tl", "2i", 0.3098, 0.5848, 0.7331], ["Cr", "2i", 0.1973, 0.5149, 0.247], ["Cr", "2i", 0.4205, 0.1243, 0.7785], ["O", "2i", 0.025, 0.3291, 0.0949], ["O", "2i", 0.1006, 0.6575, 0.3887], ["O", "2i", 0.2652, 0.1551, 0.6473], ["O", "2i", 0.3117, 0.425, 0.3618], ["O", "2i", 0.3249, 0.0871, 0.9549], ["O", "2i", 0.365, 0.6533, 0.1344], ["O", "2i", 0.4816, 0.9338, 0.6656]], "relaxed_in": "r²SCAN", "starting_structure": "a measured one from the Crystallography Open Database"}, "ground_state": {"method": "r²SCAN", "program": "dft", "energy_above_hull_meV_per_atom": 0, "magnetic_order": "none"}, "notes_on_the_results": {"notes": ["No barrier is given for interstitial Tl, since one candidate hop's saddle wasn't reached or wasn't sought, and the learned potential's rough energy halfway along it, 0.21 eV in this supercell, leaves open that this hop gives a lower path, once 0.05 eV is allowed for that energy's error. The search ran in the learned potential PET-MAD, in a supercell of 88 atoms that repeats every 10.7 Å, with the crystal's lattice held. The interstitial is made by adding Tl⁺, against a uniform background charge. As the potential relaxes it, without DFT, the interstitial can rest in several forms. Form A is a pair of Tl atoms 3.09 Å apart that share one Tl1 site (1 atom of O has moved 1.0 Å). Form B, which is 0.09 eV higher, is at (0.05, 0.67, 0.53), with 3 O at 2.46 to 2.85 Å, 3 more O at 2.92 Å, 3 Cr at 3.26 to 3.34 Å and 3 Tl at 3.28 to 3.36 Å (2 atoms of O have moved up to 1.3 Å). Form C, which is 0.28 eV higher, is at (0.46, 0.11, 0.45), with 6 O at 2.59 to 3.02 Å, 2 more O at 3.04 to 3.07 Å, 3 Cr at 3.14 to 3.40 Å and 2 Tl at 3.23 to 3.36 Å (2 atoms of O have moved up to 1.7 Å). Form D, which is 0.32 eV higher, is at (0.19, 0.37, 0.89), with 5 O at 2.56 to 2.87 Å, 1 more O at 3.08 Å, 3 Cr at 3.20 to 3.33 Å and 2 Tl at 3.07 to 3.23 Å. Form E is 0.56 eV higher. In r²SCAN, with the potential's correction for the cell's size, form A is the lowest, and form B is 0.10 eV higher. Energies are counted from the interstitial's lowest form, and the potential's values, with the same correction for the cell's size, are in brackets. Those values, all of the potential's other figures below and the lengths of the hops come from structures that the potential relaxed and DFT didn't. The interstitial's hops calculated in r²SCAN are one from form A to form B, in which 2 atoms move together, by 2.60 and 1.56 Å, with its saddle at 0.17 eV (0.19); one from form B to form B, of 2.34 Å, at 0.28 eV (0.30). The potential's own energies, on structures that it relaxed and DFT didn't, give 0.30 eV. Taken as they stand, DFT's give a path along [0 1 −1] at 0.28 eV, which includes +0.10 eV for the cell's size, from structures that the potential relaxed and DFT didn't. That figure is at best an upper limit, and doesn't count as a value. The path also needs 1 other kind of hop, with a lower saddle, which only the potential calculated. In the supercell the potential has 0.20 eV for the saddle that limits its own easiest path, and on the same structures, with no atom moved, a second potential, PET-OMat, has 0.17 eV."]}, "run_times": {"this_calculation": ["The learned potential PET-MAD, relaxations and nudged elastic bands for an interstitial's hops, then single points of the smaller cell in PET-OMat (89 atoms, at least 32 paths, minima and saddles relaxed again with 265 atoms): 4.5 h on 16 vCPUs (AMD EPYC).", "The learned potential PET-MAD, finite-difference Hessian to precondition DFT's steps, 4 runs (89 atoms): 79 s to 1.8 min each on 4 vCPUs (AMD EPYC), summing to 6.1 min.", "r²SCAN single point, 10 runs (89 atoms, 1 k-point, charged cell): 27 to 38 s each on 4 vCPUs (AMD EPYC), summing to 5.7 min.", "Together these used 72 vCPU-hours."]}}